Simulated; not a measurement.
{"formula": "Sc4Zn", "space_group": "I4/mmm", "property": "a calculation that gave no result", "of": {"calculation": "magnetocrystalline anisotropy", "settings": {"functional": "r2SCAN", "self-consistent": false}}, "method": {"name": "magnetocrystalline anisotropy, for the crystal as relaxed in r²SCAN", "program": "dft"}, "notes": ["The remaining notes are on the crystal's structure and ground state.", "r²SCAN can give a metal moments that are too large, or that the real one lacks, and can choose the wrong order."], "caution": "The crystal's structure or ground state is in some doubt; see the notes after the results.", "structure": {"cell": {"a": 3.308, "c": 20.713}, "sites": [["Sc", "4e", 0, 0, 0.193], ["Sc", "4e", 0, 0, 0.4177], ["Zn", "2a", 0, 0, 0]], "relaxed_in": "r²SCAN", "starting_structure": "a calculated one from the Alexandria database"}, "ground_state": {"method": "r²SCAN", "program": "dft", "energy_above_hull_meV_per_atom": 56, "magnetic_order": "ferromagnetic", "kind_of_order_is_decided_in_this_method": false}, "notes_on_the_results": {"notes": ["The anisotropy is not settled, since the spins' response to spin–orbit coupling could not be solved.", "The remaining notes are on the crystal's structure and ground state.", "The magnetic order is undecided, since the lowest states are too close to rank with confidence."]}, "run_times": {"this_calculation": ["r²SCAN single point with force-theorem magnetic anisotropy, stopped by an error (5 atoms, 392 k-points, spin-polarised): 20 s on 16 vCPUs (AMD EPYC)."]}}